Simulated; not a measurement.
{"formula": "NpSe4Br6", "space_group": "P-1", "property": "band gap", "method": {"name": "HSE06, without phonons or spin–orbit coupling", "program": "dft", "known_error": "We have no test on such magnets, and in our tests on four magnetic dioxides of actinides HSE06 missed the measured gap by 0.3 eV on average."}, "notes": ["The least direct gap is taken within one spin.", "HSE06 with spin–orbit coupling isn't set up here for magnets.", "Spin–orbit coupling, which is left out, splits a partly filled f shell, and may change this gap markedly.", "Coordinates of k are in the reciprocal axes of the conventional cell.", "The remaining notes are on the crystal's structure and ground state.", "A partly filled 5f shell has several states in r²SCAN, and a calculation can end in one that is up to 0.1 eV per atom above the lowest, with another gap and another ranking of the magnetic orders.", "The ground state's moments on neptunium are the spins alone, without the orbital moments that spin–orbit coupling brings. The real moments on neptunium, and their order, may be quite different, or they may vanish.", "r²SCAN puts the filled 5f levels of neptunium too high and the empty ones too low, so the real gap may be much wider than r²SCAN's, as it was by 1.5 to 2 eV in our tests of three dioxides.", "r²SCAN+rVV10 can choose the wrong magnetic order, or give one to a crystal that really has none."], "caution": "The crystal's structure or ground state is in some doubt; see the notes after the results.", "values": {"band_gap_eV": 1.22, "gap_type": "indirect", "valence_top_at": "zone-boundary point k = (0, 0, 0.5)", "conduction_bottom_at": "zone-boundary point k = (0.5, 0, 0)", "least_direct_gap_eV": 1.55, "least_direct_gap_at": "zone-boundary point k = (0.5, −0.5, 0)", "band_gap_with_spin_orbit_eV": null}, "structure": {"cell": {"a": 7.002, "b": 6.764, "c": 7.704, "alpha": 99.78, "beta": 92.98, "gamma": 99.96}, "sites": [["Np", "1a", 0, 0, 0], ["Se", "2i", 0.2878, 0.37, 0.5289], ["Se", "2i", 0.4584, 0.6978, 0.6395], ["Br", "2i", 0.0659, 0.6344, 0.8122], ["Br", "2i", 0.1758, 0.9238, 0.3107], ["Br", "2i", 0.3511, 0.1939, 0.9223]], "relaxed_in": "r²SCAN+rVV10", "starting_structure": "a guess, made by putting other elements into another crystal's structure, and relaxing or resizing it with learned potentials"}, "ground_state": {"method": "r²SCAN+rVV10", "program": "dft", "energy_above_hull_meV_per_atom": 0, "band_gap_eV": 0.62, "band_gap_with_spin_orbit_eV": 0.53, "magnetic_order": "ferromagnetic", "kind_of_order_is_decided_in_this_method": false}, "notes_on_the_results": {"notes": ["Both edges belong to the majority spin.", "The remaining notes are on the crystal's structure and ground state.", "The crystal's relaxation moved far from the starting structure.", "The magnetic order is undecided, since the lowest states are too close to rank with confidence.", "The gap depends on the order: in r²SCAN+rVV10 and on the same k-points, another state, with opposed spins and no net moment, has a gap that is 0.14 eV wider."]}, "run_times": {"this_property": ["HSE06 single point with band energies, 2 runs (11 atoms, 3×3×3 k-mesh, bands at 9 k-points, spin-polarised): 8.6 to 9.1 min each on 16 vCPUs (Intel Xeon).", "PBEsol+U single point, 2 runs (11 atoms, 8 k-points, spin-polarised): 22 s to 2.5 min each on 4 vCPUs (Intel Xeon).", "PBEsol+U search for the lowest filling of the orbitals (11 atoms, 8 k-points, spin-polarised, light settings): 2.8 min on 4 vCPUs (Intel Xeon).", "Together these used 5.1 vCPU-hours."]}}